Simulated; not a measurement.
{"formula": "Cu4Au3Zn", "space_group": "Immm", "property": "Mössbauer parameters", "of": {"nucleus": "197Au"}, "method": {"name": "r²SCAN", "program": "dft", "known_error": "Those of linear gold(I) were 11 to 38% too small, and those of square-planar gold(III) up to 1.9 mm/s off, most of all where the measured one is near zero."}, "notes": ["Spin–orbit coupling is left out, which can move the gradients at and beside Au. In our tests it moved some heavy elements' by next to nothing, and Bi's in Bi₂Se₃ by over half.", "Where the asymmetry is near 1, the signs and Vzz's axis say little."], "values": {"sites": {"Au1": {"isomer_shift_mm_per_s": null, "quadrupole_splitting_mm_per_s": 1.34, "Vzz_1e21_V_per_m2": 11.0, "asymmetry": 0.98}, "Au2": {"isomer_shift_mm_per_s": null, "quadrupole_splitting_mm_per_s": 0.68, "Vzz_1e21_V_per_m2": 5.84, "asymmetry": 0.8, "Vzz_axis": "along a"}}}, "structure": {"cell": {"a": 3.63, "b": 3.928, "c": 15.777}, "sites": [["Cu", "4i", 0, 0, 0.2469], ["Cu", "4j", 0.5, 0, 0.1346], ["Au", "2a", 0, 0, 0], ["Au", "4j", 0.5, 0, 0.3681], ["Zn", "2c", 0.5, 0.5, 0]], "relaxed_in": "r²SCAN", "starting_structure": "a calculated one from the Alexandria database"}, "ground_state": {"method": "r²SCAN", "program": "dft", "energy_above_hull_meV_per_atom": 3, "magnetic_order": "none"}, "notes_on_the_results": {"notes": ["The parameters are for atoms at rest. Velocities are for the γ ray of 77.3 keV. The splitting has the sign of eQVzz, for the ground level's tabulated quadrupole moment Q of +547 mb (Stone, IAEA, INDC(NDS)-0833, 2021). A site's number counts its element's sites in the structure's order.", "At Au1 the isomer shift comes out as +1.78 mm/s.", "At Au1 the asymmetry is so near 1 that the quadrupole splitting and Vzz have no sign.", "At Au2 the isomer shift comes out as +2.20 mm/s.", "By Löwdin's projections in the DFT code, Au1's d orbitals hold 9.77 electrons, and dxy + dx²−y² − (dxz + dyz)/2 − dz² is −0.01, with z along the axis of Vzz; Au2's d orbitals hold 9.76 electrons, and dxy + dx²−y² − (dxz + dyz)/2 − dz² is −0.01, with z along the axis of Vzz. These counts move charge from anions to cations, so they compare only between sites with like neighbours, and to about 0.03 electron. A positive imbalance makes Vzz more positive, but uneven p orbitals, which aren't counted, often outweigh it.", "The isomer shift is against a source in Pt, from the density at the nucleus by a straight line that is fitted to the measured shifts of 12 sites. It misses those by nearly a fifth of their range, so the shift isn't given as a value."]}, "run_times": {"this_property": ["r²SCAN single point with electric field gradients (8 atoms, 4,096 k-points): 44 s on 16 vCPUs (Intel Xeon).", "r²SCAN single point with electric field gradients on a coarser k-mesh as a check (8 atoms, 1,600 k-points): 74 s on 4 vCPUs (Intel Xeon).", "r²SCAN single point (8 atoms, 800 k-points): 46 s on 4 vCPUs (AMD EPYC).", "Together these used 20 vCPU-minutes."]}}